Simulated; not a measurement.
{"formula": "V2AsN", "space_group": "P6_3/mmc", "property": "optical response and colour of a metal", "method": {"name": "r²SCAN", "program": "dft", "known_error": "In our tests on 21 metals, its reflectance near 633 nm missed the measured one by 4 percentage points in the median, but by 19 to 28 in copper, TiN and AuAl₂, and in an earlier test by 38 in VN."}, "notes": ["The spectrum is that of independent particles, without local fields or spin–orbit coupling. The free electrons' damping isn't calculated, but taken as 0.1 eV. The transitions between bands are smeared by 0.1 eV, and their lifetimes, which would smooth peaks and dips, are left out.", "A reflectance is a flat surface's at normal incidence, and the colour is that of its mirror reflection in daylight. They and ε are means over polarisations. The film is free-standing and has that mean ε, and the sunlight is AM1.5G. The sphere is far smaller than the wavelength, and a value for a range is a mean over photon energy.", "These are the figures of the magnetic order that is given, and can change much with that order. The plasma energy and colour can be far off if the moments are false.", "The lowest plasmon is taken as the first energy at which ε₁ rises through zero with an ε₂ under 2, or under 5 if that zero is sharp. The strongest peak of energy loss can lie far higher. Over 8 eV ε₁ often grazes zero, so the plasmon can be many eV wide, and another zero could have counted. Its energy hasn't been tested against measurement.", "The remaining notes are on the crystal's structure and ground state.", "r²SCAN can give a metal moments that are too large, or that the real one lacks, and can choose the wrong order."], "values": {"unscreened_plasma_energy_of_free_electrons_eV": 2.64, "least_unscreened_plasma_energy_over_polarisations_eV": 2.58, "polarisation_of_plasmon_and_onset": "none, as they are those of the mean ε", "lowest_plasmon_eV": 18.87, "interband_onset_eV": null, "reflectance_percent": {"450 nm": 50, "550 nm": 59, "633 nm": 57, "650 nm": 57}, "permittivity_at_633_nm": {"ε1": 1.8, "ε2": 27}, "interband_ε2": {"0.5 eV": 52, "0.75 eV": 44, "1 eV": 30, "1.25 eV": 37, "1.5 eV": 36, "2 eV": 27, "3 eV": 14, "5 eV": 9.3}, "colour_CIELAB": {"L*": 81, "a*": -3, "b*": 6, "C*": 7}, "sunlight_absorbed_by_an_opaque_piece_percent": 42, "daylight_through_a_10_nm_film_percent": 19, "width_of_hyperbolic_range_eV": 0.0, "absorption_of_a_small_sphere_in_water_um2_per_um3": {"400 to 700 nm": 14, "700 to 1350 nm": 3.5}, "mean_interband_ε2_from_800_to_2500_nm": 38}, "structure": {"cell": {"a": 3.108, "c": 11.43}, "sites": [["V", "4f", "1/3", "2/3", 0.5877], ["As", "2c", "1/3", "2/3", 0.25], ["N", "2a", 0, 0, 0]], "relaxed_in": "r²SCAN", "starting_structure": "a calculated one from the Open Quantum Materials Database"}, "ground_state": {"method": "r²SCAN", "program": "dft", "energy_above_hull_meV_per_atom": 145, "magnetic_order": "antiferromagnetic"}, "notes_on_the_results": {"notes": ["The free electrons' plasma energy is 2.64 eV (2.6 across c and 2.8 along c). The mean ε₁ first rises through zero at 0.48 eV, but with an ε₂ of 60 that is too damped to count as a plasmon. The lowest zero that is sharp, or has little loss, is the plasmon at 18.87 eV.", "Up to 8 eV, the mean ε₂ of the transitions between bands has a local peak of 39 at 1.4 eV. It is already over 1 at 0.3 eV, the lowest energy that is looked at, so no onset is given. A clear window, in which it stays under 1 just above the plasmon, is looked for only where the plasmon lies under 5 eV.", "At 633 nm, by axis, ε is 4.6 + 25i across c and −3.6 + 31i along c. Depending on the polarisation, it reflects 55% across c and 62% along c, a contrast of 8 points by the unrounded values.", "The absorption of a small sphere of it in water has no strong, clear peak between 0.5 and 5 eV, but rises to 51 μm² per μm³ by 5 eV. The sphere's plasmon needs ε₁ near −3.5 and a small ε₂.", "From 5.03 eV to 6.17 eV, ε₁ is negative for one polarisation and positive for another, and that is the widest of several such stretches. But to count as hyperbolic it has to be larger in size than ε₂ in both, and no such range is 0.05 eV wide. Within that stretch it comes nearest at 5.88 eV, where ε is −1.9 + 7.4i across c and 3.7 + 11i along c."]}, "run_times": {"this_property": ["r²SCAN single point with independent-particle optics (8 atoms, 1,280 k-points, 100 bands, k·p interpolation between the k-points, spin-polarised): 3.7 min on 4 vCPUs (Intel Xeon)."]}}